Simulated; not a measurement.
{"formula": "AgCuGa2Se4", "space_group": "I-4", "property": "point defect", "of": {"defect": "interstitial Se"}, "method": {"name": "r²SCAN supercell at one k-point, searched from several starting structures in PBEsol, corrected for its size, and set against HSE06's band edges", "program": "VASP 6.6.1, with our DFT code for the band edges and the permittivity, and pydefect 0.10.1 for the correction"}, "notes": ["Charges from +2 to −2 were calculated, in a supercell of 48 atoms whose images lie 10.7 Å apart. There, at one mean-value k-point, away from Γ, VASP relaxed 16 defect structures with PBEsol, and then, with r²SCAN, the best at each charge that the defect held. A relaxation stops, often at its first step in the second functional, once it is predicted to gain under 4 meV more in the first or 8 meV in the second, and that gain is counted. One that runs out of steps may have up to 50 meV left. The size correction (after Kumagai and Oba) uses a static permittivity of 11.4 to 11.9 by axis.", "The remaining notes are on the crystal's structure and ground state.", "r²SCAN puts Cu's and Ag's filled d levels too high, so such a compound's gap is typically 0.6 to 1.1 eV too narrow, and can close."], "caution": "Some of these results are doubtful; see the notes after them.", "values": {"host_band_gap_eV": 1.31, "stable_charges": [1, 0], "transition_levels": [{"charges": "+1/0", "above_valence_band_eV": 0.27, "below_conduction_band_eV": 1.03}], "formation_energy_with_fermi_level_at_valence_band_top_eV": {"+2": 1.75, "+1": 1.52, "0": 1.79, "-1": 3.98}, "formation_energy_with_fermi_level_in_mid_gap_eV": 1.79, "growth_for_these_energies": {"favours_the_defect": "most", "chemical_potentials_from_elements_at_0_K_eV": {"Se": 0.0}, "in_equilibrium_with": ["the phases into which the crystal would decompose, in its place", "elemental Se"]}, "opposite_growth": {"chemical_potentials_from_elements_at_0_K_eV": {"Se": -0.78}, "in_equilibrium_with": ["the phases into which the crystal would decompose, in its place", "elemental Ag", "solid AgGaSe₂ from the Materials Project", "solid GaSe from the Materials Project"], "adds_to_formation_energy_eV": 0.78}, "unpaired_electrons": {"+1": 1, "0": 0}, "capture_of_a_carrier": {"charge_before": 1, "captures": "electron", "zero_phonon_line_eV": 1.04, "relaxation_energy_eV": 0.19, "mean_phonon_energy_meV": 16, "huang_rhys_factor": 11.8, "classical_barrier_to_nonradiative_capture_eV": 0.91, "emission_peak_if_radiative_eV": 0.84, "emission_width_at_300_K_eV": 0.24}}, "structure": {"cell": {"a": 5.785, "c": 11.144}, "sites": [["Ag", "2a", 0, 0, 0], ["Cu", "2c", 0, 0.5, 0.25], ["Ga", "2b", 0, 0, 0.5], ["Ga", "2d", 0, 0.5, 0.75], ["Se", "8g", 0.2352, 0.2361, 0.3682]], "relaxed_in": "r²SCAN", "starting_structure": "a calculated one from the Materials Project"}, "ground_state": {"method": "r²SCAN", "program": "our DFT code", "energy_above_hull_meV_per_atom": 11, "magnetic_order": "none"}, "notes_on_the_results": {"notes": ["Aligned by the mean electrostatic potential, HSE06's valence-band top lies 0.52 eV below r²SCAN's, and its conduction-band bottom 0.22 eV above r²SCAN's, whose gap is 0.56 eV with the supercell's settings. Unless it is said below, a deep level stays put while those edges move, so its depth changes by that edge's shift.", "At a charge of 0, it has 1 Ga at 2.30 Å, 1 Se at 2.37 Å and 1 Ag at 2.97 Å, and one Se atom has moved 1.0 Å away from it. At a charge of +1, with one unpaired electron and 61% of the atoms' spin on three Se, one Ag and one Cu, it has 1 Ga at 2.34 Å, 1 Se at 2.38 Å and 1 Ag at 2.76 Å, and one Se atom has moved 1.0 Å away from it.", "At a charge of +2 it or the atoms near it can rearrange, but the best such structure that was found misses being stable by 0.23 eV where it comes nearest: it has 1 Se at 2.27 Å, 1 Cu at 2.37 Å and 1 Ag at 2.65 Å, and one Se atom has moved 0.9 Å away from it.", "These energies put the crystal 11 meV per atom above its competing phases of other formulas, which is within the functional's error, so it is taken as level with them, which narrows the chemical potentials' range or fixes them.", "At a charge of +1 the defect can capture an electron from the conduction-band bottom, which frees 1.04 eV. The atoms then move, by 6.1 amu^½ Å in mass-weighted distance, and give 0.19 eV to phonons, so the emission peaks at 0.84 eV. Of that relaxation, 0.04 eV is the correction for the cell's size, mostly for the ions' polarisation beyond it. The motion and its forces are only those within the cell. By the forces that set off that motion, the phonons' mean energy is 16 meV, and so the Huang–Rhys factor is 12. That makes the band 0.13 eV wide at half its height in the cold, and 0.24 eV at 300 K. The two states' parabolas cross 0.91 eV up, which is the classical barrier to capture without light. Any error in HSE06's gap passes into these energies. Stiff modes rule the phonons' mean energy, so the Huang–Rhys factor is a lower bound. In our tests in GaN, this method's emission peaks were 0.15 to 0.9 eV too low.", "With the Fermi level at the valence-band top, the formation energy is 5.56 eV at a charge of −2. By these runs that charge is never stable, and in a larger cell the defect may not keep it.", "The level (+1/0) lies inside r²SCAN's own valence band, and would leave the gap if it moved with that edge to HSE06's. Each charge's spin was chosen at a k-point that splits degenerate levels, and in PBEsol unless another came close there, so a higher one may be the true one. Only its likeliest places were calculated, so a lower one may have been missed. Only the nearest neighbours are listed, so longer bonds may be left out."], "on_the_method": {"known_error": "This sort of defect wasn't checked systematically, but donors' levels deeper than 0.1 eV were 0.4 eV from measured ones on average, and anion vacancies' 0.6 eV; formation energies were 0.5 eV off for Schottky and Frenkel pairs, nearly all in halides, and a like calculation of neutral oxygen vacancies was 0.8 eV off."}}, "run_times": {"this_property": ["Our DFT code, r²SCAN single point (8 atoms, 4×4×4 k-mesh): 13 s on 4 vCPUs (Intel Xeon).", "Our DFT code, HSE06 single point with band energies (8 atoms, 75 k-points, bands at 1 k-point): 63 s on 16 vCPUs (Intel Xeon).", "Our DFT code, r²SCAN single point with band energies (8 atoms, 5×5×5 k-mesh, bands at 4 k-points): 13 s on 4 vCPUs (Intel Xeon).", "Our DFT code, r²SCAN DFPT Γ-point phonons, permittivity and Born charges with their ground state (8 atoms, 200 k-points, further k-points of its own for the field's response): 2.5 min on 16 vCPUs (AMD EPYC).", "pydefect, finite-size charge corrections, 16 runs: 2 to 3 s each on 4 vCPUs (AMD EPYC), summing to 33 s.", "Its runs, timed or not, include those on the perfect crystal, and any on an element, but not those behind its hull of competing phases."]}}